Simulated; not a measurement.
{"formula": "Sr2NbN3", "space_group": "C2/c", "property": "point defect", "of": {"defect": "W on Nb's site"}, "method": {"name": "DD-RSH-CAM supercell at one k-point, with the atoms held where r²SCAN left them after a search in PBEsol, and corrected for its size", "program": "VASP 6.6.1, with our DFT code for the band gap and the permittivities, and pydefect 0.10.1 for the correction", "known_error": "Seventeen donors' levels were 0.19 eV from measured ones on average, but the six deeper than 0.1 eV were 0.4 off and the worst 1.7."}, "notes": ["Charges from +1 to −1 were calculated, in a supercell of 72 atoms whose images lie 10.6 Å apart. There, at one mean-value k-point, away from Γ, VASP relaxed ten defect structures with PBEsol, and then, with r²SCAN, the best at each charge that the defect held. A relaxation stops, often at its first step in the second functional, once it is predicted to gain under 4 meV more in the first or 8 meV in the second, and that gain is counted. One that runs out of steps may have up to 50 meV left. The size correction (after Kumagai and Oba) uses a static permittivity of 13.2 to 16.3 by axis.", "VASP then ran DD-RSH-CAM on four of the defect's structures and on the perfect cell, with the atoms held. Those are the states that were stable in r²SCAN or might become so, with any other spin that lay lowest in PBEsol but that neither of the two could hold, and the hybrid hasn't tested any other charge. The valence-band top is the perfect cell's highest level, moved by r²SCAN's step from its k-point to the true top, and the gap of 3.9 eV is DD-RSH-CAM's by our DFT code. DD-RSH-CAM's share of exact exchange falls from 100% at short range to 18% at long range, which is the inverse of the crystal's electronic permittivity, and is half way between at 0.4 Å. Where a band edge is made of d levels whose shell isn't full, DD-RSH-CAM's gap can be far too wide: by 1 to 3 eV in the monoxides from MnO to NiO (Liu et al., 2020, J. Phys.: Condens. Matter 32, 015502). In our tests it is 0.7 eV too wide in TiO₂, whose shell is empty, and in LiCoO₂, whose cobalt has no moment, it is 6.5 eV where HSE06 gives 4.2.", "Where W has a partly filled d or f shell, its levels are less sure, since its structures and spins come from semilocal functionals, and a hybrid too can misplace such a shell.", "Only the nearest neighbours are listed, so longer bonds may be left out.", "The remaining notes are on the crystal's structure and ground state.", "The gap in r²SCAN is typically 20 to 30% too narrow, by our tests."], "caution": "Some of these results are doubtful; see the notes after them.", "values": {"host_band_gap_eV": 3.88, "stable_charges": [1, 0, -1], "transition_levels": [{"charges": "+1/0", "above_valence_band_eV": 3.06, "below_conduction_band_eV": 0.83}, {"charges": "0/-1", "above_valence_band_eV": 3.5, "below_conduction_band_eV": 0.38}]}, "structure": {"cell": {"a": 6.022, "b": 11.237, "c": 12.567, "beta": 92.53}, "sites": [["Sr", "8f", 0.2301, 0.1157, 0.4227], ["Sr", "8f", 0.2414, 0.2017, 0.8578], ["Nb", "8f", 0.2333, 0.4987, 0.3368], ["N", "4e", 0, 0.5874, 0.25], ["N", "4e", 0, 0.998, 0.25], ["N", "8f", 0.1669, 0.338, 0.3749], ["N", "8f", 0.2097, 0.0929, 0.0406]], "relaxed_in": "r²SCAN", "starting_structure": "a calculated one from the Materials Project"}, "ground_state": {"method": "r²SCAN", "program": "our DFT code", "energy_above_hull_meV_per_atom": 0, "magnetic_order": "none"}, "notes_on_the_results": {"notes": ["As the Fermi level rises through the gap, the defect's charge goes from +1 to 0, then −1. (+1/0) lies 3.06 eV above the valence-band top and 0.83 eV below the conduction-band bottom. (0/−1) lies 3.50 eV above the valence-band top and 0.38 eV below the conduction-band bottom.", "Counting from the valence-band top, the study from r²SCAN's energies, in HSE06's gap of 3.4 eV, has (+1/0) at 2.66 eV; (0/−1) unsettled at 3.20 eV. That puts (+1/0) 0.70 eV below HSE06's conduction-band bottom. That study's energy at a charge of 0 isn't plain r²SCAN's, whose self-interaction tends to spread a carrier. The trapped electron's energy is taken from its orbital, as calculated in the same structure without that carrier. Not all of that study's levels are settled.", "At a charge of +1, it has 4 N at 1.83 to 1.92 Å, where Nb had 4 N at 1.89 to 2.01 Å. At a charge of 0, with one unpaired electron and 65% of the atoms' spin on one W and one Nb, it has 4 N at 1.85 to 1.97 Å, where Nb had 4 N at 1.89 to 2.01 Å. At a charge of −1, it has 4 N at 1.85 to 1.97 Å, where Nb had 4 N at 1.89 to 2.01 Å.", "With self-interaction taken out, the study in r²SCAN traps an electron 0.70 eV from the conduction-band bottom, at a charge of 0. Methods can differ by half an eV or more on such a carrier, even on one structure.", "In the study in r²SCAN, the last electron at a charge of −1 is bound hardly more deeply, if at all, than one that traps itself in the perfect crystal, which gains perhaps 0.20 eV with its self-interaction avoided. So it may belong or pass to the host, and that charge may not be stable.", "The remaining notes are on the crystal's structure and ground state.", "Learned potentials relaxed some other structures of this formula and put them higher, and DFT didn't calculate them, so one may still be lower."]}, "run_times": {"this_property": ["Our DFT code, r²SCAN DFPT permittivity and Born charges with their ground state (24 atoms, 40 k-points, further k-points of its own for the field's response): 37 s on 16 vCPUs (AMD EPYC).", "Our DFT code, RPA@r²SCAN dielectric matrix at one q-point with its ground state (24 atoms, 3 k-points, 1,772 empty bands, 150 eV screening cutoff): 67 s on 16 vCPUs (AMD EPYC).", "Our DFT code, DD-RSH-CAM single point (24 atoms, 24 k-points): 4.0 min on 16 vCPUs (AMD EPYC).", "Our DFT code, DD-RSH-CAM's screened stand-in single point with band energies (24 atoms, 24 k-points, bands at 6 k-points): 5.7 min on 16 vCPUs (AMD EPYC).", "Our DFT code, r²SCAN single point (24 atoms, 24 k-points): 12 s on 4 vCPUs (AMD EPYC).", "Our DFT code, HSE06 single point with band energies (24 atoms, 24 k-points, bands at 6 k-points): 3.8 min on 16 vCPUs (AMD EPYC).", "Our DFT code, r²SCAN single point with band energies (24 atoms, 50 k-points, bands at 4 k-points): 10 s on 16 vCPUs (AMD EPYC).", "Our DFT code, r²SCAN DFPT Γ-point phonons, permittivity and Born charges with their ground state (24 atoms, 40 k-points, further k-points of its own for the field's response): 2.0 min on 16 vCPUs (AMD EPYC).", "pydefect, finite-size charge corrections, 18 runs: 1 to 5 s each on 4 vCPUs (AMD EPYC), summing to 45 s.", "Its runs, timed or not, include those on the perfect crystal, and the semilocal search for the defect's structures."]}}